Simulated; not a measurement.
{"formula": "RhTaO4", "space_group": "I4_1md", "property": "Bader charges", "method": {"name": "r²SCAN, with Bader's analysis of the density", "program": "our DFT code", "known_error": "In our tests on over 100 crystals, our DFT code's and VASP's mean charges of an element differed by 0.01 e in the median, and by about 0.3 e at most, in perchlorates, where our DFT code's match a calculation with all the electrons."}, "notes": ["Sites are numbered by element in the order of the structure's list, and are given only where an element's atoms differ by 0.05 e or more.", "A Bader charge is not an oxidation state: in a salt it's usually smaller, and in an alloy it also counts how the atoms share the space.", "Our own script averages the atoms' charges, and gives any maximum of the density on a bond between two like atoms of a non-metal or metalloid to those atoms.", "The values leave out spin–orbit coupling.", "The remaining notes are on the crystal's structure and ground state.", "In our tests on compounds of Rh, Ir, Pd, Pt or Au with oxygen or a halogen, the gap in r²SCAN was typically 30 to 50% narrower than HSE06's, which may itself be too wide."], "caution": "The crystal's structure or ground state is in some doubt; see the notes after the results.", "values": {"mean_charges_e": {"Rh": 1.47, "Ta": 3.02, "O": -1.12}, "charges_of_unlike_sites_e": {"O1": -1.19, "O2": -1.06}, "mean_basin_volumes_Å3": {"Rh": 11.7, "Ta": 9.0, "O": 11.6}}, "structure": {"cell": {"a": 6.681, "c": 6.031}, "sites": [["Rh", "4a", 0, 0, 0], ["Ta", "4a", 0, 0, 0.4871], ["O", "8b", 0, 0.1972, 0.7416], ["O", "8b", 0, 0.2016, 0.2599]], "relaxed_in": "r²SCAN", "starting_structure": "a calculated one from the Materials Project"}, "ground_state": {"method": "r²SCAN", "program": "our DFT code", "energy_above_hull_meV_per_atom": 12, "magnetic_order": "none"}, "notes_on_the_results": {"notes": ["The remaining notes are on the crystal's structure and ground state.", "The crystal lies 12 meV per atom above another structure of this formula, one from our own calculations in space group P-42_1m."]}, "run_times": {"this_property": ["Our DFT code, r²SCAN single point with Bader charges (12 atoms, 256 k-points): 18 s on 4 vCPUs (AMD EPYC)."]}}